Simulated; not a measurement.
{"defect": "a vacancy of O", "passivant": "H", "place": "0.3 Å into the Si₀.₅Ge₀.₅ from interface 1, strained Si₀.₅Ge₀.₅(001) under SiO₂", "stack": "SiO₂ on strained Si₀.₅Ge₀.₅(001)", "series": ["the passivants of one O vacancy (at O208, a vacancy of O) in a stack of SiO₂ on strained Si₀.₅Ge₀.₅(001), by the passivant", "H at the O vacancy of amorphous SiO₂ in a stack of SiO₂ on strained Si₀.₅Ge₀.₅(001), by its depth at interface 1, strained Si₀.₅Ge₀.₅(001) under SiO₂", "H, at the vacancy that O208 leaves in a stack of SiO₂ on Si(001) (model 3), and in stacks of the same bonding, by the channel's share of Ge"], "model": "The clean cell has 208 atoms and is 10.9 × 10.9 Å in the plane. It repeats 18 Å of Si₀.₅Ge₀.₅ and 12 Å of amorphous SiO₂, with no vacuum. In the plane the Si₀.₅Ge₀.₅ has r²SCAN's lattice constant of Si (a = 5.444 Å). The alloy is ordered, but its atoms that bond to the film's anions are all Si, and so are those that bear H. Its band edges are those of a 16-atom cell, which in r²SCAN lay within 0.06 eV (about 10% of the gap) of the mean of six random 64-atom ones. The film is one small, fully bonded network of about 2.2 g/cm³, which stands in for the glass. The channel's atoms with one, two and three bonds to O number 2, 5 and 2 at interface 1, and 2, 5 and 0 at interface 2. The cell has the bonds of a model of SiO₂ on Si(001). That is one of 48 networks that were annealed by switching bonds under a model of springs, with six H atoms on chosen sorts of site. The learned potential PET-MAD relaxed the lowest, and r²SCAN chose among eight for a low energy, a clean gap, a small field in the channel and a usual density. The cell was aged until 47 anneals and pushes with PET-MAD proposed nothing that r²SCAN put 0.01 eV lower. r²SCAN then relaxed its atoms and its period. A real interface has many local structures, and this is only one. The disorder of so small a cell leaves a built-in field of about 0.5 V/nm in the film, in HSE06, which shifts its levels with depth.", "method": "Plane-wave PAW DFT in our DFT code, with waves that fade out about a cutoff of 510 eV and end at 561, the one k-point (¼, ¼, ¼) and 0.01 eV of Gaussian smearing. The meta-GGA r²SCAN and the screened hybrid HSE06 each relaxed all the atoms, at a fixed lattice. The learned potential PET-MAD, which knows no charge, relaxed 46 starts of the bare defect and 48 with the passivant, and proposed their forms. Rough neutral single points, and then the relaxed states' orbitals, suggested which charges could be stable with the Fermi level between about -1.6 and 2.5 eV on HSE06's scale below. No charge past ±4 was tried, nor past ±2 in a cell that differs from the clean one only by an O atom or an added H. r²SCAN relaxed the likeliest forms, and any that were built by rule, with the charge +2, +1 or 0 when bare and +1, 0 or −1 with the passivant. In each charge that the bare defect or the passivated one held, it also relaxed any new form among the lowest two that another learned potential found from those forms and 32 or more distortions. For the bare and the passivated defect that search had two rounds, whose starts and forms are counted together, repeats included. The second had more and other distortions, and handed up to twice as many forms to r²SCAN. HSE06 relaxed the lowest of them, and further starts. Each charge's lowest state was then solved again with a free spin and a search for lower electronic states. A charge counts only if it stays at the defect, and its periodic images are removed by this study's own solution of Komsa and Pasquarello's model for layered dielectrics. The single points are only of the charges that HSE06 holds. So small a cell can't show a shallow level. A layer's band edges are calculated apart, in the same functional on a k-mesh, and lined up by the potential at its inner atoms. They are the bulk material's, and lack a thin layer's confinement, though a monolayer's are those of the lone sheet. A crystal's have r²SCAN's shift from spin–orbit coupling, which nothing else has, and a glass's lie in the tails of its bands. No energy has vibrations or temperature.", "known_errors": "Against 10 measured activation energies of H₂'s reaction with dangling bonds and of the H's loss, with zero-point terms, HSE06 was 0.35 eV off on average (16% of their size). That missed our marks, but beat predicting no change between like cases. The others' mean misses were: HISS 0.36 eV (17%), r²SCAN 0.39 eV (18%). At the Si and Ge of a channel, its barriers counted from H₂ in the gas were on average 0.33 eV too low (21%), and its energies to free an H atom 0.48 eV too high (18%). Some of the measured barriers count from H₂ dissolved in the oxide, which could move that first error by 0.1 eV (6%) either way. Those are all in Si, SiGe, SiC or SiO₂, and no other material's, passivant's or step's energy was checked. r²SCAN's anharmonic X–H stretches were on average 2.6% from 12 measured ones, some of them on free surfaces. That failed our check, as it did no better between like cases than predicting no change. Against 10 measured levels of dangling bonds at Si and SiC under SiO₂, HSE06 was 0.58 eV off on average (28% of the gap). That failed our check, as it did no better between like cases than predicting no change. On Si its +1/0 levels were on average 0.31 eV too low (28%), and its 0/−1 levels 0.13 eV too high (12%). On SiC those of a C adatom over a second-layer C, which may not be the measured centre, were 2.01 eV too high (62%). Against 46 measured levels of main-group defects in bulk crystals, placed in the middle of such stacks' channels, HSE06 gave a value for 43, and was 0.13 eV off on average (7% of the gap). That missed our marks, but beat predicting no change between like cases. Against 24 measured levels of transition metals placed likewise, HSE06 was 0.18 eV off on average (13% of the gap). That passed our check. Against 9 measured levels in insulators, which are less surely assigned, HSE06 gave a value for 7, and was 0.54 eV off on average (8% of the insulator's calculated gap), mostly too low. That missed our marks, but beat predicting no change between like cases. Against 36 measured valence offsets at insulators, HSE06 was 0.73 eV off on average (36% of their size), mostly too low. That missed our marks, but beat predicting no change between like cases. HSE06's isotropic hyperfine couplings were a median of 22% from 9 measured ones. That missed our marks, but beat predicting no change between like cases. This stack's HSE06 barrier for electrons from Si₀.₅Ge₀.₅ into amorphous SiO₂, as a mean over its interfaces, is 0.70 eV (23%) under one laboratory's measurement. A 4×4 k-mesh moved r²SCAN's formation energies of seven defects by up to 0.03 eV (about 1%) in a stack on Si that is 12 Å wide, and a Si vacancy's by 0.18 eV (about 5%) in one of 11 Å. The search for forms had one round unless the method says two, and it can miss a lower one, above all in a glass. After one round, a harder search put some charge over 0.1 eV lower in r²SCAN in 18 of 70 random defects, by 0.55 eV on average (19% of those formation energies) and up to 1.3. After two, a third round did so in 8 of 50 others, by 0.47 eV on average (23% of those formation energies) and up to 1.0. A state with fewer than two unpaired electrons had our DFT code's light search for lower electronic states, and its standard one lowered none of 180 such states. In 139 defects, VASP's r²SCAN levels on the same structures differed by 0.02 eV on average (0.8% of the first layer's HSE06 gap). In 73 cases drawn at random, a wider search from another seed found a passivated form over 0.1 eV lower in r²SCAN for 21, by up to 3.44 eV (74% of its binding energy). In 69 cases, VASP's r²SCAN binding energy on the same structures differed by 0.03 eV on average (0.5%).", "notes": ["The lone interstitial: In HSE06's charge +1 it brings the new bonds Si55–H209 and Ge61–H209. In HSE06's charge −1 it brings the new bond Si55–H209.", "Bare: Other charges were tried only in r²SCAN, which gave none that HSE06 took up. This cell can't show a shallow level."], "conventions": "Edges, levels and orbitals count from each functional's own valence edge of Si₀.₅Ge₀.₅, where that layer comes nearest to the bare defect, though a lone interstitial inside that layer counts from the edge at its own place. A built-in field makes that edge vary with depth, which moves any energy that changes the charge. A binding energy is what it takes to remove the passivant, and a reaction energy is negative where passivation gives energy off. An energy at an edge or at mid-gap has the Fermi level there in Si₀.₅Ge₀.₅, and each defect in its lowest held charge. Atoms keep their numbers in the clean stack, added ones follow those, and z runs across the layers. Each near atom is at its periodic image nearest the defect, so a bond may cross the cell's edge. An IAO charge is an atom's charge in our DFT code's intrinsic atomic orbitals.", "band_edges_eV": {"HSE06": {"Si₀.₅Ge₀.₅": {"valence": 0.0, "conduction": 0.74}, "amorphous SiO₂": {"valence": -3.99, "conduction": 3.48}}, "HISS": {"Si₀.₅Ge₀.₅": {"valence": 0.0, "conduction": 0.98}, "amorphous SiO₂": {"valence": -4.53, "conduction": 4.01}}, "TASK": {"Si₀.₅Ge₀.₅": {"valence": 0.0, "conduction": 0.72}, "amorphous SiO₂": {"valence": -3.81, "conduction": 4.69}}, "r²SCAN": {"Si₀.₅Ge₀.₅": {"valence": 0.0, "conduction": 0.42}, "amorphous SiO₂": {"valence": -3.38, "conduction": 2.99}}, "G₀W₀ from HSE06, in the bulk crystal, on HSE06's scale, with no like correction to the defect's levels": {"known_error": "G₀W₀'s edges aren't shown to be better than the hybrids'. It has no vertex terms or vibrations, its gap of Si is 1.41 eV, or 26% over the 1.12 measured at room temperature, and a start from r²SCAN made seven crystals' gaps 6 to 15% narrower.", "Si₀.₅Ge₀.₅": {"valence": -0.55, "conduction": 0.43}}}, "binding_energy_eV": {"against a free H atom": {"with both in charge 0": {"HSE06": 1.71, "HISS": 1.84, "r²SCAN": 1.84}, "at the valence edge": {"HSE06": 2.04, "HISS": 2.26, "r²SCAN": 1.96}, "at mid-gap": {"HSE06": 1.71, "HISS": 1.84, "r²SCAN": 1.87}, "at the conduction edge": {"HSE06": 2.05, "HISS": 2.07, "r²SCAN": 2.08}}, "against interstitial H, as found at one place 8.4 Å into the Si₀.₅Ge₀.₅": {"at the valence edge, where HSE06 gives that the charge +1": {"HSE06": 1.11, "r²SCAN": 1.11}, "at mid-gap, where HSE06 gives that the charge −1": {"HSE06": 0.87, "r²SCAN": 0.9}, "at the conduction edge, where HSE06 gives that the charge −1": {"HSE06": 0.85, "r²SCAN": 0.9}}}, "reaction_energy_at_mid-gap_eV": {"exchanging atoms with H₂ molecules": {"HSE06": 0.56, "HISS": 0.42, "r²SCAN": 0.47}}, "effect on the gap of Si₀.₅Ge₀.₅": {"bare, it is neutral across the gap; with the passivant, it has a deep level in the gap": ["HSE06", "HISS", "TASK", "r²SCAN"]}, "lowest_held_charges_as_the_Fermi_level_rises_through_that_gap": {"bare": {"HSE06": ["0"], "HISS": ["0"], "TASK": ["0"], "r²SCAN": ["0"]}, "passivated": {"HSE06": ["+1", "0", "−1"], "HISS": ["+1", "0", "−1"], "TASK": ["+1", "0", "−1"], "r²SCAN": ["+1", "0", "−1"]}}, "charge_transition_levels_eV": {"bare": "No deep level was found.", "passivated": {"+1/0": {"HSE06": 0.34, "HISS": 0.42, "TASK": 0.18, "r²SCAN": 0.12}, "0/−1": {"HSE06": 0.39, "HISS": 0.76, "TASK": 0.19, "r²SCAN": 0.18}}}, "agreement_of_the_functionals": {"spread_of_the_binding_energy_at_mid-gap": "0.16 eV, or 9% of HSE06's binding energy", "all_give_the_reaction_with_the_elements_one_sign": true}, "bare_at_mid-gap_in_HSE06": [{"charge": "0", "net_spin_moment_mu_B": 0, "atoms": [{"atom": "Si99", "bonds_angstrom": {"O190": 1.657, "Si92": 2.361, "Ge91": 2.398, "Si98": 2.613}, "bond_angles_degrees": [99.5, 102.9, 105.4, 107.1, 111.6, 127.8], "iao_charge": 0.58, "iao_charge_in_the_clean_stack": 1.11}, {"atom": "Si98", "bonds_angstrom": {"O203": 1.658, "Ge95": 2.321, "Si90": 2.322, "Si99": 2.613}, "bond_angles_degrees": [96.2, 102.0, 108.2, 109.8, 111.8, 128.6], "iao_charge": 0.58, "iao_charge_in_the_clean_stack": 1.08}], "distances_across_the_defect_angstrom": {"Si99–Si98": 2.61}, "new_bonds_angstrom": {"Si98–Si99": 2.61}, "largest_move_of_a_host_atom_angstrom": {"within 5 Å": 0.28, "beyond": 0.21}, "included_correction_for_periodic_images_eV": 0.0}], "passivated_in_HSE06": [{"charge": "+1", "net_spin_moment_mu_B": 0, "atoms": [{"atom": "H209", "bonds_angstrom": {"Si99": 1.672, "Si98": 1.82}, "bond_angles_degrees": [154.7], "iao_charge": -0.16}, {"atom": "Si99", "bonds_angstrom": {"O190": 1.621, "H209": 1.672, "Si92": 2.332, "Ge91": 2.356}, "bond_angles_degrees": [99.2, 106.3, 107.5, 111.5, 113.4, 117.2], "iao_charge": 0.8, "iao_charge_in_the_clean_stack": 1.11}, {"atom": "Si98", "bonds_angstrom": {"O203": 1.611, "H209": 1.82, "Ge95": 2.283, "Si90": 2.303}, "bond_angles_degrees": [92.9, 104.1, 107.6, 109.8, 114.0, 124.9], "iao_charge": 0.81, "iao_charge_in_the_clean_stack": 1.08}], "distances_across_the_defect_angstrom": {"Si99–Si98": 3.41}, "new_bonds_angstrom": {"Si98–H209": 1.82, "Si99–H209": 1.67}, "largest_move_of_a_host_atom_angstrom": {"within 5 Å": 0.25, "beyond": 0.07}, "localised_orbitals": [{"eV": 0.57, "spin": "both", "filling": 0.0, "share_on_the_near_atoms": 0.66, "largest_shares": {"Si98": 0.18, "H209": 0.13, "Si99": 0.12, "Si90": 0.04}}], "included_correction_for_periodic_images_eV": 0.04}, {"charge": "0", "net_spin_moment_mu_B": 1, "atoms": [{"atom": "H209", "bonds_angstrom": {"Si98": 1.489}, "iao_charge": -0.11}, {"atom": "Si99", "bonds_angstrom": {"O190": 1.637, "Si92": 2.323, "Ge91": 2.343}, "bond_angles_degrees": [111.1, 114.2, 116.3], "iao_charge": 0.57, "iao_charge_in_the_clean_stack": 1.11}, {"atom": "Si98", "bonds_angstrom": {"H209": 1.489, "O203": 1.64, "Ge95": 2.293, "Si90": 2.305}, "bond_angles_degrees": [101.6, 107.2, 107.5, 109.5, 115.1, 115.1], "iao_charge": 0.68, "iao_charge_in_the_clean_stack": 1.08}], "distances_across_the_defect_angstrom": {"Si99–Si98": 3.47}, "new_bonds_angstrom": {"Si98–H209": 1.49}, "largest_move_of_a_host_atom_angstrom": {"within 5 Å": 0.84, "beyond": 0.16}, "hirshfeld_spins": {"Si99": 0.48, "Si92": 0.07}, "hyperfine_couplings_MHz": [{"atom": "Si99", "isotope": "Si-29", "isotropic": -396.3, "principal_values": [-518.4, -337.0, -333.5]}, {"atom": "Si98", "isotope": "Si-29", "isotropic": -83.8, "principal_values": [-88.1, -82.5, -80.8]}, {"atom": "Si83", "isotope": "Si-29", "isotropic": -37.1, "principal_values": [-48.5, -31.9, -30.9]}, {"atom": "Si92", "isotope": "Si-29", "isotropic": -35.9, "principal_values": [-45.4, -32.8, -29.6]}], "localised_orbitals": [{"eV": -0.56, "spin": "up", "filling": 1.0, "share_on_the_near_atoms": 0.53, "largest_shares": {"Si99": 0.28, "H209": 0.06, "Si92": 0.05, "Ge91": 0.04}}, {"eV": 0.92, "spin": "down", "filling": 0.0, "share_on_the_near_atoms": 0.5, "largest_shares": {"Si99": 0.23, "Si92": 0.05, "H209": 0.05, "Ge88": 0.04}}], "included_correction_for_periodic_images_eV": 0.0, "near_atoms_angstrom": {"H209": [0.3, -0.23, 0.28], "Si98": [1.05, -0.96, -0.78], "Si99": [-1.66, 1.21, -0.93], "O190": [-2.22, 1.72, 0.52], "O203": [2.14, -1.93, -0.03], "O108": [-1.13, -2.7, -0.48], "Si90": [-0.39, -2.33, -1.95], "O200": [1.4, 2.11, 1.86], "Ge95": [2.42, 0.34, -2.08], "Si92": [-0.58, 2.8, -2.24], "Si105": [1.99, 3.12, 0.7], "Ge91": [-3.22, 0.0, -2.19], "Ge84": [0.87, 1.47, -3.57], "Si123": [3.18, -2.16, 1.17], "Ge103": [3.6, 1.74, -0.41], "O157": [-0.13, -2.45, 3.31], "O188": [2.38, -2.22, 2.56], "O166": [-1.77, -0.43, 3.73], "Si81": [-1.79, -1.29, -3.55]}}, {"charge": "−1", "net_spin_moment_mu_B": 0, "atoms": [{"atom": "H209", "bonds_angstrom": {"Si98": 1.482}, "iao_charge": -0.11}, {"atom": "Si99", "bonds_angstrom": {"O190": 1.684, "Si92": 2.358, "Ge91": 2.382}, "bond_angles_degrees": [99.8, 105.3, 109.6], "iao_charge": 0.37, "iao_charge_in_the_clean_stack": 1.11}, {"atom": "Si98", "bonds_angstrom": {"H209": 1.482, "O203": 1.706, "Si90": 2.305, "Ge95": 2.314}, "bond_angles_degrees": [91.2, 97.9, 103.0, 109.8, 117.9, 127.6], "iao_charge": 0.58, "iao_charge_in_the_clean_stack": 1.08}], "distances_across_the_defect_angstrom": {"Si99–Si98": 2.98}, "new_bonds_angstrom": {"Si98–H209": 1.48}, "largest_move_of_a_host_atom_angstrom": {"within 5 Å": 0.99, "beyond": 0.19}, "localised_orbitals": [{"eV": -0.12, "spin": "both", "filling": 1.0, "share_on_the_near_atoms": 0.69, "largest_shares": {"Si99": 0.32, "Si92": 0.08, "Si98": 0.07, "Ge91": 0.06}}], "included_correction_for_periodic_images_eV": 0.01}], "hydrogen's_vibrations_in_r²SCAN": {"charge": "0", "stretches_with_only_that_bond's_atoms_moving_per_cm": [{"bond": "Si98–H209", "length_angstrom": 1.49, "with_H": {"harmonic": 2149, "anharmonic_fundamental": 2075}, "with_D": {"harmonic": 1546, "anharmonic_fundamental": 1508}}], "harmonic_modes_of_its_H_with_all_other_atoms_held_per_cm": [620, 708, 2115], "their_zero_point_energy_eV": {"H": 0.213, "D": 0.151}}, "higher_forms_with_the_passivant": {"charge +1": {"r²SCAN": [{"eV_higher": 0.92, "net_spin_moment_mu_B": 0, "new_bonds_angstrom": {"Si98–Si99": 2.63, "O108–H209": 0.97}}, {"eV_higher": 1.02, "net_spin_moment_mu_B": 0, "new_bonds_angstrom": {"Si98–Si99": 2.59, "O203–H209": 0.98}}, {"eV_higher": 1.12, "net_spin_moment_mu_B": 0, "new_bonds_angstrom": {"Si98–Si99": 2.6, "O190–H209": 0.98}}, {"eV_higher": 1.34, "net_spin_moment_mu_B": 0, "new_bonds_angstrom": {"O200–H209": 0.97}}]}, "charge 0": {"HSE06": [{"eV_higher": 0.1, "net_spin_moment_mu_B": 1, "new_bonds_angstrom": {"Si99–H209": 1.55}}], "r²SCAN": [{"eV_higher": 0.09, "net_spin_moment_mu_B": 1, "new_bonds_angstrom": {"Si99–H209": 1.58}}, {"eV_higher": 0.15, "net_spin_moment_mu_B": 1, "new_bonds_angstrom": {"Si98–H209": 1.49}}]}, "charge −1": {"r²SCAN": [{"eV_higher": 0.16, "net_spin_moment_mu_B": 0, "new_bonds_angstrom": {"Si99–H209": 1.49}}, {"eV_higher": 0.25, "net_spin_moment_mu_B": 0, "new_bonds_angstrom": {"Si98–Si99": 2.63, "Si99–H209": 1.52}}, {"eV_higher": 0.3, "net_spin_moment_mu_B": 0, "new_bonds_angstrom": {"Ge95–O203": 1.98, "Si98–Si99": 2.37, "Si98–H209": 1.49}, "broken_bonds_angstrom": {"Si98–O203": 2.84}}]}}, "run_times": ["r²SCAN relaxation in our DFT code, 38 runs (207 to 209 atoms): 57 to 753 s each on 16 vCPUs (AMD EPYC, AMD EPYC 9755, Intel Xeon).", "search of the defect's forms with the learned potential PET-MAD, 6 runs (207 to 209 atoms): 135 to 295 s each on 16 vCPUs (AMD EPYC, Intel Xeon).", "r²SCAN single point with a search for lower states in our DFT code, 5 runs (207 to 209 atoms): 113 to 232 s each on 16 vCPUs (AMD EPYC, AMD EPYC 9755, AMD EPYC 9R45).", "r²SCAN rough single points on the proposed forms in our DFT code, 10 runs (207 to 209 atoms): 26 to 283 s each on 16 vCPUs (AMD EPYC, AMD EPYC 9R45, Intel Xeon, Intel Xeon 6975P-C).", "relaxations with a learned potential, and not DFT, 15 runs (207 to 209 atoms): 3 to 18 s each on one shared H100.", "HSE06 relaxation in our DFT code, 5 runs (208 to 209 atoms): 292 to 1,694 s each on 16 vCPUs (AMD EPYC, AMD EPYC 9755, Intel Xeon).", "HSE06 single point with a search for lower states in our DFT code, 2 runs (207 to 208 atoms): 31 to 32 s each on one H200.", "HSE06 relaxation in our DFT code (207 atoms): 20 s on one H200.", "HISS single point with a search for lower states in our DFT code (207 atoms): 59 s on one H200.", "HISS single point with a search for lower states in our DFT code, 4 runs (208 atoms): 47 to 64 s each on one H100.", "TASK single point with a search for lower states in our DFT code, 2 runs (207 to 208 atoms): 99 to 202 s each on 16 vCPUs (AMD EPYC).", "r²SCAN relaxation in our DFT code, 29 runs (208 to 209 atoms): 11 to 27 s each on one H100.", "r²SCAN single point with a search for lower states in our DFT code, 4 runs (208 to 209 atoms): 11 to 14 s each on one H100.", "HSE06 relaxation in our DFT code, 5 runs (208 to 209 atoms): 15 to 42 s each on one H100.", "HSE06 single point with a search for lower states in our DFT code, 3 runs (208 atoms): 34 to 37 s each on one H100.", "TASK single point with a search for lower states in our DFT code, 3 runs (208 atoms): 12 to 16 s each on one H100.", "r²SCAN displacements of hydrogen in our DFT code (208 atoms): 1,047 s on 16 vCPUs (AMD EPYC 9755).", "HSE06 single point with a search for lower states in our DFT code, 3 runs (209 atoms): 529 to 1,059 s each on 32 vCPUs (AMD EPYC, Intel Xeon)."]}